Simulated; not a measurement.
{"defect": "a vacancy of S", "passivant": "F", "place": "1.5 Å into the monolayer MoS₂ from interface 1, monolayer MoS₂ under amorphous HfO₂", "stack": "amorphous HfO₂ on monolayer MoS₂", "series": ["the passivants of one S vacancy (at S7, a vacancy of S) in a stack of amorphous HfO₂ on monolayer MoS₂, by the passivant", "F, at the vacancy that S7 leaves in a stack of amorphous HfO₂ on monolayer MoS₂, and in stacks of the same bonding, by the sheet's metal"], "model": "The clean cell has 198 atoms and is 12.7 × 11.0 Å in the plane. It repeats 6 Å of monolayer MoS₂ and 13 Å of amorphous HfO₂, with no vacuum. The periodic stack alternates unstrained monolayer MoS₂ with amorphous HfO₂, whose outermost O atoms are 11 Å apart, across van der Waals gaps. One S atom has a weak bond of 2.9 Å to an exposed Hf. The oxide's faces have 2.9 hydroxyl groups per nm². The oxide was melted and quenched alone, between flat walls, on the learned potential NEP89, and then annealed on the learned potential PET-MAD, while a restraint kept the film from polarising along the normal. This one was chosen from 8 that r²SCAN+rVV10 relaxed, by their energies, gaps, built-in fields and odd coordinations. r²SCAN+rVV10 aged it by keeping whichever of 252 local disturbances lowered it without ordering the glass further, and relaxed its atoms and its period. It is one model of many possible local structures.", "method": "Plane-wave PAW DFT in our DFT code, with waves that fade out about a cutoff of 510 eV and end at 561, the one k-point (¼, ¼, ¼) and 0.01 eV of Gaussian smearing. The meta-GGA r²SCAN and the screened hybrid HSE06 each relaxed all the atoms, at a fixed lattice. In this stack r²SCAN has rVV10 and HSE06 has D3(BJ), and the others have no dispersion. In the model that corrects for periodic images, the sheet has its bulk crystal's permittivities over one layer's spacing, and a further 0.6 Å of vacuum, with smoothed edges, parts it from the insulator on each side. That width was fitted to the far atoms' potentials in 58 charged states of such stacks with glasses, and in five with h-BN. The learned potential PET-MAD, which knows no charge, relaxed 48 starts of the bare defect and 42 with the passivant, and proposed their forms. Rough neutral single points, and then the relaxed states' orbitals, suggested which charges could be stable with the Fermi level between about -0.3 and 2.4 eV on HSE06's scale below. No charge past ±4 was tried, nor past ±2 in a cell that differs from the clean one only by an O atom or an added H. r²SCAN relaxed the likeliest forms, and any that were built by rule, with the charge +4, +3, +2, +1, 0, −1, −2, −3 or −4 when bare and +1, 0, −1, −2, −3 or −4 with the passivant. In each charge that the bare defect or the passivated one held, it also relaxed any new form among the lowest two that another learned potential found from those forms and 32 or more distortions. For the bare and the passivated defect that search had two rounds, whose starts and forms are counted together, repeats included. The second had more and other distortions, and handed up to twice as many forms to r²SCAN. HSE06 relaxed the lowest of them, and further starts. Each charge's lowest state was then solved again with a free spin and a search for lower electronic states. A charge counts only if it stays at the defect, and its periodic images are removed by this study's own solution of Komsa and Pasquarello's model for layered dielectrics. The single points are only of the charges that HSE06 holds. So small a cell can't show a shallow level. A layer's band edges are calculated apart, in the same functional on a k-mesh, and lined up by the potential at its inner atoms. They are the bulk material's, and lack a thin layer's confinement, though a monolayer's are those of the lone sheet. A crystal's have r²SCAN's shift from spin–orbit coupling, which nothing else has, and a glass's lie in the tails of its bands. No energy has vibrations or temperature.", "known_errors": "Against 10 measured activation energies of H₂'s reaction with dangling bonds and of the H's loss, with zero-point terms, HSE06 was 0.35 eV off on average (16% of their size). That missed our marks, but beat predicting no change between like cases. The others' mean misses were: HISS 0.36 eV (17%), r²SCAN 0.39 eV (18%). At the Si and Ge of a channel, its barriers counted from H₂ in the gas were on average 0.33 eV too low (21%), and its energies to free an H atom 0.48 eV too high (18%). Some of the measured barriers count from H₂ dissolved in the oxide, which could move that first error by 0.1 eV (6%) either way. Those are all in Si, SiGe, SiC or SiO₂, and no other material's, passivant's or step's energy was checked. r²SCAN's anharmonic X–H stretches were on average 2.6% from 12 measured ones, some of them on free surfaces. That failed our check, as it did no better between like cases than predicting no change. Against 10 measured levels of dangling bonds at Si and SiC under SiO₂, HSE06 was 0.58 eV off on average (28% of the gap). That failed our check, as it did no better between like cases than predicting no change. On Si its +1/0 levels were on average 0.31 eV too low (28%), and its 0/−1 levels 0.13 eV too high (12%). On SiC those of a C adatom over a second-layer C, which may not be the measured centre, were 2.01 eV too high (62%). Against 46 measured levels of main-group defects in bulk crystals, placed in the middle of such stacks' channels, HSE06 gave a value for 43, and was 0.13 eV off on average (7% of the gap). That missed our marks, but beat predicting no change between like cases. Against 24 measured levels of transition metals placed likewise, HSE06 was 0.18 eV off on average (13% of the gap). That passed our check. Against 9 measured levels in insulators, which are less surely assigned, HSE06 gave a value for 7, and was 0.54 eV off on average (8% of the insulator's calculated gap), mostly too low. That missed our marks, but beat predicting no change between like cases. Against 36 measured valence offsets at insulators, HSE06 was 0.73 eV off on average (36% of their size), mostly too low. That missed our marks, but beat predicting no change between like cases. HSE06's isotropic hyperfine couplings were a median of 22% from 9 measured ones. That missed our marks, but beat predicting no change between like cases. A 4×4 k-mesh moved r²SCAN's formation energies of seven defects by up to 0.03 eV (about 1%) in a stack on Si that is 12 Å wide, and a Si vacancy's by 0.18 eV (about 5%) in one of 11 Å. The search for forms had one round unless the method says two, and it can miss a lower one, above all in a glass. After one round, a harder search put some charge over 0.1 eV lower in r²SCAN in 18 of 70 random defects, by 0.55 eV on average (19% of those formation energies) and up to 1.3. After two, a third round did so in 8 of 50 others, by 0.47 eV on average (23% of those formation energies) and up to 1.0. A state with fewer than two unpaired electrons had our DFT code's light search for lower electronic states, and its standard one lowered none of 180 such states. In 139 defects, VASP's r²SCAN levels on the same structures differed by 0.02 eV on average (0.8% of the first layer's HSE06 gap). In 73 cases drawn at random, a wider search from another seed found a passivated form over 0.1 eV lower in r²SCAN for 21, by up to 3.44 eV (74% of its binding energy). In 69 cases, VASP's r²SCAN binding energy on the same structures differed by 0.03 eV on average (0.5%).", "notes": ["The lone interstitial: In HSE06's charge −1 it brings the new bonds Hf52–O143, Hf53–F199 and Hf58–O159.", "Bare: In r²SCAN charge −1 lies 0.12 eV lower, by its relaxation alone, once the defect has moved to a site nearby, which isn't counted here.", "Bare: HSE06's charge −1 has opposed spins, and is a broken-symmetry state.", "With the passivant: At a level outside the gap of monolayer MoS₂, one of the two charges would in time give its carrier to those bands. It stays at the defect here, since this thin cell's gap is wider or its own atoms hold it."], "conventions": "Edges, levels and orbitals count from each functional's own valence edge of monolayer MoS₂, where that layer comes nearest to the bare defect, though a lone interstitial inside that layer counts from the edge at its own place. A built-in field makes that edge vary with depth, which moves any energy that changes the charge. A binding energy is what it takes to remove the passivant, and a reaction energy is negative where passivation gives energy off. An energy at an edge or at mid-gap has the Fermi level there in monolayer MoS₂, and each defect in its lowest held charge. Atoms keep their numbers in the clean stack, added ones follow those, and z runs across the layers. Each near atom is at its periodic image nearest the defect, so a bond may cross the cell's edge. An IAO charge is an atom's charge in our DFT code's intrinsic atomic orbitals.", "band_edges_eV": {"HSE06": {"monolayer MoS₂": {"valence": 0.0, "conduction": 2.12}, "amorphous HfO₂": {"valence": -0.82, "conduction": 4.74}}, "HISS": {"monolayer MoS₂": {"valence": 0.0, "conduction": 2.14}, "amorphous HfO₂": {"valence": -1.25, "conduction": 5.1}}, "TASK": {"monolayer MoS₂": {"valence": 0.0, "conduction": 1.76}, "amorphous HfO₂": {"valence": -0.36, "conduction": 4.96}}, "r²SCAN": {"monolayer MoS₂": {"valence": 0.0, "conduction": 1.73}, "amorphous HfO₂": {"valence": -0.41, "conduction": 4.0}}}, "binding_energy_eV": {"against a free F atom": {"with both in charge +1": {"HSE06": 5.42, "HISS": 5.4}, "with both in charge 0": {"HSE06": 4.33, "HISS": 4.45, "r²SCAN": 4.53}, "with both in charge −1": {"HSE06": 3.74, "HISS": 3.51, "r²SCAN": 4.07}, "with both in charge −2": {"HSE06": 3.28, "HISS": 3.17, "r²SCAN": 3.66}, "at the valence edge": {"HSE06": 5.42, "HISS": 5.4, "r²SCAN": 5.69}, "at mid-gap": {"HSE06": 4.55, "HISS": 4.55, "r²SCAN": 4.83}, "at the conduction edge": {"HSE06": 3.61, "HISS": 3.28, "r²SCAN": 4.1}}, "against interstitial F, as found at one place 0.3 Å into the monolayer MoS₂": {"at the valence edge, where HSE06 gives that the charge −1": {"HSE06": 2.72, "r²SCAN": 2.4}, "at mid-gap, where HSE06 gives that the charge −1": {"HSE06": 0.79, "r²SCAN": 0.67}, "at the conduction edge, where HSE06 gives that the charge −1": {"HSE06": -1.21, "r²SCAN": -0.92}}}, "reaction_energy_at_mid-gap_eV": {"exchanging atoms with F₂ molecules": {"HSE06": -3.77, "HISS": -3.9, "r²SCAN": -3.96}, "from HF, giving off 1/2 H₂": {"HSE06": -0.87, "HISS": -0.86, "r²SCAN": -1.15}}, "effect on the gap of monolayer MoS₂": {"bare, it has a deep level in the gap; with the passivant, it has a deep level in the gap": ["HSE06", "HISS", "TASK", "r²SCAN"]}, "lowest_held_charges_as_the_Fermi_level_rises_through_that_gap": {"bare": {"HSE06": ["+1", "0", "−1", "−2"], "HISS": ["+1", "0", "−1", "−2"], "TASK": ["+1", "0", "−1"], "r²SCAN": ["0", "−1"]}, "passivated": {"HSE06": ["+1", "0", "−1"], "HISS": ["+1", "0", "−1"], "TASK": ["+1", "0"], "r²SCAN": ["+1", "0"]}}, "charge_transition_levels_eV": {"bare": {"+1/0": {"HSE06": 0.19, "HISS": 0.22, "TASK": 0.19}, "0/−1": {"HSE06": 1.43, "HISS": 1.18, "TASK": 1.46, "r²SCAN": 1.3}, "−1/−2": {"HSE06": 1.99, "HISS": 1.91, "TASK": 2.01, "r²SCAN": 1.82}}, "passivated": {"+1/0": {"HSE06": 1.28, "HISS": 1.17, "TASK": 1.36, "r²SCAN": 1.16}, "0/−1": {"HSE06": 2.02, "HISS": 2.13, "TASK": 2.02, "r²SCAN": 1.75}, "−1/−2": {"HSE06": 2.45, "HISS": 2.25, "TASK": 2.45, "r²SCAN": 2.24}}}, "agreement_of_the_functionals": {"spread_of_the_binding_energy_at_mid-gap": "0.28 eV, or 6% of HSE06's binding energy", "all_give_the_reaction_with_the_elements_one_sign": true}, "bare_at_mid-gap_in_HSE06": [{"charge": "0", "net_spin_moment_mu_B": 0, "atoms": [{"atom": "Mo20", "bonds_angstrom": {"S8": 2.354, "S11": 2.37, "S22": 2.374, "S21": 2.376, "S10": 2.379}, "iao_charge": 0.38, "iao_charge_in_the_clean_stack": 0.41}, {"atom": "Mo6", "bonds_angstrom": {"S8": 2.355, "S3": 2.372, "S2": 2.374, "S28": 2.376, "S27": 2.381}, "iao_charge": 0.38, "iao_charge_in_the_clean_stack": 0.41}, {"atom": "Mo17", "bonds_angstrom": {"S8": 2.357, "S40": 2.366, "S18": 2.378, "S19": 2.38, "S39": 2.389}, "iao_charge": 0.37, "iao_charge_in_the_clean_stack": 0.41}], "distances_across_the_defect_angstrom": {"Mo20–Mo17": 3.08, "Mo6–Mo17": 3.08, "Mo20–Mo6": 3.09}, "largest_move_of_a_host_atom_angstrom": {"within 5 Å": 0.12, "beyond": 0.08}, "localised_orbitals": [{"eV": -0.14, "spin": "both", "filling": 1.0, "share_on_the_near_atoms": 0.52, "largest_shares": {"Mo17": 0.11, "Mo6": 0.11, "Mo20": 0.1, "S8": 0.05}}, {"eV": 1.78, "spin": "both", "filling": 0.0, "share_on_the_near_atoms": 0.73, "largest_shares": {"Mo17": 0.24, "Mo20": 0.17, "Mo6": 0.17}}, {"eV": 1.82, "spin": "both", "filling": 0.0, "share_on_the_near_atoms": 0.75, "largest_shares": {"Mo6": 0.22, "Mo20": 0.21, "Mo17": 0.14}}], "included_correction_for_periodic_images_eV": 0.0}], "passivated_in_HSE06": [{"charge": "+1", "net_spin_moment_mu_B": 0, "atoms": [{"atom": "F199", "bonds_angstrom": {"Mo17": 2.191, "Mo20": 2.2, "Mo6": 2.202}, "bond_angles_degrees": [91.9, 92.0, 92.1], "iao_charge": -0.49}], "new_bonds_angstrom": {"Mo6–F199": 2.2, "Mo17–F199": 2.19, "Mo20–F199": 2.2}, "largest_move_of_a_host_atom_angstrom": {"within 5 Å": 0.05, "beyond": 0.16}, "included_correction_for_periodic_images_eV": 0.04, "near_atoms_angstrom": {"F199": [0.22, -0.09, -0.11], "Mo6": [-1.37, -1.0, -1.33], "Mo20": [0.22, 1.74, -1.33], "Mo17": [1.8, -1.0, -1.33], "S8": [0.21, -0.09, -2.87], "S2": [-2.94, -0.11, 0.22], "S10": [-1.34, 2.63, 0.23], "S27": [-1.36, -2.81, 0.22], "S21": [1.8, 2.64, 0.2], "O160": [-1.76, 0.56, 2.79], "S39": [1.81, -2.81, 0.23], "S18": [3.36, -0.09, 0.21], "Mo9": [-2.93, 1.72, -1.31], "Mo38": [0.22, -3.72, -1.31], "O124": [0.93, -0.36, 3.84], "Mo32": [3.37, 1.73, -1.34], "S11": [-1.34, 2.66, -2.84]}}, {"charge": "0", "net_spin_moment_mu_B": 1, "atoms": [{"atom": "F199", "bonds_angstrom": {"Mo6": 2.129, "Mo20": 2.131}, "bond_angles_degrees": [94.6], "iao_charge": -0.52}, {"atom": "Mo17", "bonds_angstrom": {"S40": 2.35, "S19": 2.364, "S8": 2.364, "S18": 2.384, "S39": 2.398}, "iao_charge": 0.46, "iao_charge_in_the_clean_stack": 0.41}], "new_bonds_angstrom": {"Mo6–F199": 2.13, "Mo20–F199": 2.13}, "largest_move_of_a_host_atom_angstrom": {"within 5 Å": 0.22, "beyond": 0.11}, "hirshfeld_spins": {"Mo17": 0.79}, "hyperfine_couplings_MHz": [{"atom": "F199", "isotope": "F-19", "isotropic": 375.7, "principal_values": [281.9, 283.1, 562.0]}, {"atom": "Mo17", "isotope": "Mo-95", "isotropic": 57.6, "principal_values": [15.5, 57.4, 99.9]}, {"atom": "Mo32", "isotope": "Mo-95", "isotropic": -5.2, "principal_values": [-8.9, -4.9, -1.7]}, {"atom": "Mo38", "isotope": "Mo-95", "isotropic": -5.0, "principal_values": [-8.8, -4.7, -1.6]}], "localised_orbitals": [{"eV": 0.58, "spin": "up", "filling": 1.0, "share_on_the_near_atoms": 0.76, "largest_shares": {"Mo17": 0.41, "F199": 0.07}}], "included_correction_for_periodic_images_eV": 0.0}, {"charge": "−1", "net_spin_moment_mu_B": 0, "atoms": [{"atom": "F199", "bonds_angstrom": {"Mo6": 2.115, "Mo20": 2.128}, "bond_angles_degrees": [93.0], "iao_charge": -0.52}], "new_bonds_angstrom": {"Mo6–F199": 2.12, "Mo20–F199": 2.13}, "largest_move_of_a_host_atom_angstrom": {"within 5 Å": 0.29, "beyond": 0.21}, "localised_orbitals": [{"eV": 1.58, "spin": "both", "filling": 1.0, "share_on_the_near_atoms": 0.75, "largest_shares": {"Mo17": 0.44}}], "included_correction_for_periodic_images_eV": 0.0}, {"charge": "−2", "net_spin_moment_mu_B": 1, "atoms": [{"atom": "F199", "bonds_angstrom": {"Mo6": 2.094, "Mo20": 2.226}, "bond_angles_degrees": [97.5], "iao_charge": -0.56}, {"atom": "Mo20", "bonds_angstrom": {"F199": 2.226, "S22": 2.359, "S21": 2.367, "S8": 2.388, "S10": 2.405, "S11": 2.407}, "iao_charge": 0.53, "iao_charge_in_the_clean_stack": 0.41}, {"atom": "Mo6", "bonds_angstrom": {"F199": 2.094, "S3": 2.362, "S2": 2.372, "S27": 2.383, "S28": 2.391, "S8": 2.427}, "iao_charge": 0.54, "iao_charge_in_the_clean_stack": 0.41}], "new_bonds_angstrom": {"Mo6–F199": 2.09, "Mo20–F199": 2.23}, "largest_move_of_a_host_atom_angstrom": {"within 5 Å": 0.27, "beyond": 0.35}, "hirshfeld_spins": {"Mo20": 0.69, "Mo6": 0.29}, "hyperfine_couplings_MHz": [{"atom": "F199", "isotope": "F-19", "isotropic": 45.8, "principal_values": [-27.1, 1.6, 163.0]}, {"atom": "Mo20", "isotope": "Mo-95", "isotropic": 74.7, "principal_values": [41.9, 66.8, 115.5]}, {"atom": "Mo6", "isotope": "Mo-95", "isotropic": 28.1, "principal_values": [12.2, 30.1, 41.9]}, {"atom": "Mo9", "isotope": "Mo-95", "isotropic": -13.8, "principal_values": [-21.4, -14.2, -5.9]}], "localised_orbitals": [{"eV": 1.96, "spin": "up", "filling": 1.0, "share_on_the_near_atoms": 0.79, "largest_shares": {"Mo17": 0.27, "Mo20": 0.16, "Mo6": 0.1, "F199": 0.06}}, {"eV": 2.02, "spin": "down", "filling": 1.0, "share_on_the_near_atoms": 0.76, "largest_shares": {"Mo17": 0.45}}, {"eV": 2.15, "spin": "up", "filling": 1.0, "share_on_the_near_atoms": 0.77, "largest_shares": {"Mo20": 0.22, "Mo17": 0.18, "Mo6": 0.13, "Mo9": 0.04}}], "included_correction_for_periodic_images_eV": 0.02}], "higher_forms_with_the_passivant": {"charge 0": {"r²SCAN": [{"eV_higher": 0.04, "net_spin_moment_mu_B": 1, "new_bonds_angstrom": {"Mo17–F199": 2.14, "Mo20–F199": 2.14}}]}, "charge −1": {"r²SCAN": [{"eV_higher": 0.04, "net_spin_moment_mu_B": 0, "new_bonds_angstrom": {"Mo6–F199": 2.13, "Mo17–F199": 2.17}}, {"eV_higher": 0.07, "net_spin_moment_mu_B": 0, "new_bonds_angstrom": {"Mo17–F199": 2.16, "Mo20–F199": 2.14}}]}, "charge −2": {"r²SCAN": [{"eV_higher": 0.03, "net_spin_moment_mu_B": 1, "new_bonds_angstrom": {"Mo17–F199": 2.28, "Mo20–F199": 2.11}}]}}, "charges_tried_and_not_held_with_the_passivant": {"r²SCAN": {"−4": "an electron lay in the stack's own empty states, wholly or in part"}}, "run_times": ["r²SCAN relaxation in our DFT code, 25 runs (197 to 198 atoms): 98 to 1,649 s each on 16 vCPUs (AMD EPYC, AMD EPYC 9755, Intel Xeon).", "search of the defect's forms with the learned potential PET-MAD, 6 runs (197 to 199 atoms): 108 to 488 s each on 16 vCPUs (AMD EPYC).", "r²SCAN single point with a search for lower states in our DFT code, 5 runs (197 to 198 atoms): 331 to 1,085 s each on 16 vCPUs (AMD EPYC).", "r²SCAN rough single points on the proposed forms in our DFT code, 6 runs (197 to 199 atoms): 40 to 213 s each on 16 vCPUs (AMD EPYC, Intel Xeon).", "relaxations with a learned potential, and not DFT, 20 runs (197 to 199 atoms): 3 to 12 s each on one shared H100.", "HSE06 relaxation in our DFT code (198 atoms): 648 s on 16 vCPUs (AMD EPYC).", "HSE06 single point with a search for lower states in our DFT code, 5 runs (197 to 198 atoms): 58 to 150 s each on one H200.", "HSE06 relaxation in our DFT code, 6 runs (197 atoms): 24 to 48 s each on one H200.", "HSE06 relaxation in our DFT code, 9 runs (197 to 199 atoms): 22 to 90 s each on one H100.", "HISS single point with a search for lower states in our DFT code, 4 runs (197 atoms): 116 to 217 s each on one H200.", "HISS single point with a search for lower states in our DFT code, 5 runs (198 atoms): 87 to 362 s each on one H100.", "TASK single point with a search for lower states in our DFT code, 5 runs (197 to 198 atoms): 391 to 1,031 s each on 16 vCPUs (AMD EPYC).", "r²SCAN relaxation in our DFT code, 40 runs (198 to 199 atoms): 14 to 57 s each on one H100.", "r²SCAN single point with a search for lower states in our DFT code, 6 runs (198 to 199 atoms): 21 to 28 s each on one H100.", "HSE06 single point with a search for lower states in our DFT code, 6 runs (198 to 199 atoms): 57 to 125 s each on one H100.", "TASK single point with a search for lower states in our DFT code, 4 runs (198 atoms): 26 to 31 s each on one H100."]}